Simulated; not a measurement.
{"formula": "Rh2FeSn", "space_group": "I4/mmm", "property": "magnetic ground state among collinear orders", "method": {"name": "r²SCAN", "program": "dft", "known_error": "On metals of V to Ni other than oxides and halides in our tests, it told rightly whether a magnet has a net moment or is an antiferromagnet in 82 of 96, made strong magnets' net moments 14% too large on average, and gave moments to 13 of 22 that have no magnetic order. Its competing phases and elements may have used any of our builds. Put on one zero, their energies agreed within 0.13 meV per atom in nine of ten, but about one magnetic run in fifty ended in another state."}, "notes": ["The moments are spins alone, and a site's is that within a sphere whose radius is about 0.4 of its atom's shortest bond.", "The values with spin–orbit coupling rest on a further run, with no atom moved and the spins started along c. All the others leave it out.", "Moments that are too large can reverse the polarisation's sign, as they do in iron.", "In our tests r²SCAN made most magnetic metals' net moments too large, a few by over half. A weak moment can be several times too large, and even a large one may not be real."], "caution": "Some of these results are doubtful; see the notes after them.", "values": {"magnetic_order": "ferromagnetic", "kind_of_order_is_decided_in_this_method": true, "net_moment_μB_per_formula_unit": 4.12, "magnetisation_T": 0.8, "site_moments_μB": {"Rh": 0.43, "Fe": 3.38}, "spin_polarisation_at_fermi_level_percent": -8, "with_spin_orbit": {"sizes_of_spin_moments_μB": {"Rh": 0.43, "Fe": 3.38}, "net_spin_moment_μB_per_formula_unit": 4.12}, "without_it_on_the_same_k_points": {"sizes_of_spin_moments_μB": {"Rh": 0.43, "Fe": 3.38}, "net_spin_moment_μB_per_formula_unit": 4.12}, "list_of_orders_from_another_structure_or_filling": [{"order": "parallel spins", "energy_meV_per_magnetic_atom": 0}, {"order": "spins opposed in half of the Fe–Fe pairs at 4.35 Å, none at 4.50 Å and all at 5.92 Å", "energy_meV_per_magnetic_atom": 28}, {"order": "spins opposed in all of the Fe–Fe pairs at 4.35 Å, none at 4.50 Å and none at 5.92 Å", "energy_meV_per_magnetic_atom": 43}, {"order": "spins opposed in half of the Fe–Fe pairs at 4.35 Å, half at 4.50 Å and none at 5.92 Å", "energy_meV_per_magnetic_atom": 62}]}, "measured": ["Measured: saturation moment per atom 0.925 μB (tetragonally distorted Heusler, 4.2 K).", "Measured: saturation moment per atom 0.925 μB.", "Measured: saturation moment per atom 0.76 μB (tetragonally distorted Heusler, from low-field study)."], "structure": {"cell": {"a": 4.133, "c": 6.995}, "sites": [["Rh", "4d", 0, 0.5, 0.25], ["Fe", "2a", 0, 0, 0], ["Sn", "2b", 0, 0, 0.5]], "relaxed_in": "r²SCAN", "starting_structure": "a calculated one from the Alexandria database"}, "ground_state": {"method": "r²SCAN", "program": "dft", "energy_above_hull_meV_per_atom": 0}, "notes_on_the_results": {"notes": ["By their coarse meshes of k-points, the list's energies can be several meV off.", "The runs in the list of orders had another structure, spin state or filling of the orbitals than the ground state, so their energies don't measure the coupling of its spins.", "The polarisation is averaged over about 0.1 eV, and is negative since it favours the minority spin.", "The crystal's relaxation began in space group Pmmn with 8 atoms in the primitive cell, and ended within 0.03 Å of the higher symmetry of space group I4/mmm.", "Learned potentials relaxed some other structures of this formula and put them higher, and DFT didn't calculate them, so one may still be lower.", "This is the lowest state found from nine collinear starts. The list's distances and energies, per Fe, are from rougher runs with fewer k-points, on the structure to which parallel spins first relaxed. With the two compared states relaxed and with the full k-points, the best other state (spins opposed in half of the pairs at 4.35 Å, all at 4.50 Å and none at 5.92 Å) lies 126 meV per Fe higher. The list leaves out further states, from +65 up.", "Parallel spins gain 180 meV per Fe by a distortion that changes the crystal's symmetry, to which an opposed order led, and the comparison allows for that."]}}